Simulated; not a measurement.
{"material": "amorphous SiO₂/largely crystalline HfO₂ with an oxide layer of 50% P and 50% Y", "family": "dipole layers between amorphous silica and largely crystalline hafnia", "design": {"dopant": "P", "codopant": "Y", "share": 50}, "added_cations_1e14_per_cm2": {"P": 3.63, "Y": 3.63}, "method": "Learned potentials made this structure. NEP89 quenched the two films, and PET-MAD relaxed them, and then, with every mass set to 25 u, melted the middle of the stack at 5000 K, held it at 3200 K for 4.5 ps, cooled it to 1400 K in 9 ps and then to 100 K, and relaxed it. r²SCAN at 500 eV (PAW, Γ point, dipole correction) then relaxed it for up to 12 steps, towards 0.12 eV/Å. Atoms tagged 0 stayed where the potentials put them, and those tagged 2 moved as one body. A threshold shift is the vacuum step of a blank, which is the same stack with a layer of HfO₂, less this stack's. In trials with P alone, no chain of bonds joined the silica to the hafnia in 3 of 16 cells. The shift of such a cell is that of two separate faces with the oxide between them, and not of a bonded gate stack.", "check_against_measurements": "This method missed its check: for six elements, differences between mean shifts were 0.32 V off, where 0.25 was allowed and predicting no change gives 0.44. That supports a large change's direction, and not its size. The other quantities are unchecked. No measured shift was compared for P. Measured with Y alone, in other stacks: −0.14 V for 0.1 nm of its oxide, and −0.22 V for 0.7 nm (Zheng et al., IEEE Transactions on Electron Devices, 2022).", "limits": "There is no silicon channel, gate metal or fixed charge, and the layer was put at the interface by hand. The potentials have no explicit long-range electrostatics. PET-MAD's energies favour large dipoles more than r²SCAN's do, so it probably exaggerates differences between layers. The slab's free faces can set its gap.", "note": "This is one small glass. Its step scatters by about 0.8 V from glass to glass, so only the mean of many is a prediction. A state's shares are as the DFT code divides it among the atoms, and another division would give other shares.", "caution": "Some of these results are doubtful; see the notes after them.", "zero_of_the_shifts": "The blank only adds HfO₂ to HfO₂, which should shift nothing, yet its vacuum step lies 0.26 ± 0.05 V from that of the stack with no layer, for an unknown cause. So the zero of these shifts is unsure by about that much, and those from the blank were mostly more negative than the measured ones.", "threshold_shift_of_all_cells_V": {"mean": -0.352, "standard_error": 0.103, "cells": 126, "mean_from_the_stack_with_no_layer": -0.091}, "r2SCAN": {"vacuum_step_hafnia_less_silica_eV": 1.015, "slab_gap_eV": 3.138, "highest_filled_state_shares": {"Si": 0.0, "O": 0.96, "Hf": 0.04, "Y": 0.0, "P": 0.0}, "lowest_empty_state_shares": {"Si": 0.23, "O": 0.69, "Hf": 0.06, "Y": 0.01, "P": 0.0}, "threshold_shift_V": -2.523, "largest_force_left_eV_per_angstrom": 0.113, "dopants": {"P": {"effective_coordination_number": 3.91, "oxygen_bond_angstrom": 1.538, "share_of_its_oxygens_on_Si": 0.0, "share_of_its_oxygens_on_Hf": 0.8}, "Y": {"effective_coordination_number": 5.15, "oxygen_bond_angstrom": 2.268, "share_of_its_oxygens_on_Si": 0.5, "share_of_its_oxygens_on_Hf": 0.5}}, "Si_O_Si_bridges": 43, "oxygens_on_one_Si": 9, "O_O_bonds": 0}, "structure_from_the_learned_potentials": {"cell_angstrom": [10.5, 10.5, 30.0], "elements": "Si O O O O O O Si O Si O O Si O Si Si O O O O O O O Si O Si Si Si O Si O O Si O Si O O O Si Si O O O O O O Si Si O O O O O O Si Si O O O O O Si Si O O O O Si O Si O Si O Hf Hf O Hf Hf Hf O O Hf Hf O O Hf Hf O Hf O O O O O O O Hf O Hf Hf O O O Hf O O O O O O Hf O O Hf O O O Hf O O O Hf O O O Hf O Hf O O O O O O O Hf Hf O Hf Hf O O O O O O O Y O O O O O O Y O P P O Y O Y P O O P O O", "tags": "000101010101000101100110101010011100000101101001111000110010110010111110122221212221221211212122211112212211221111111222222112211121212112212111111111111111111111111111", "positions_angstrom": [[4.192, 7.309, 6.355], [10.113, 2.678, 7.031], [5.676, 0.878, 5.233], [1.191, 4.344, 13.228], [7.445, 2.252, 6.738], [4.174, 7.911, 12.243], [2.158, 2.069, 6.509], [4.568, 9.256, 11.42], [2.629, 6.923, 6.127], [8.43, 0.734, 15.86], [1.363, 6.406, 8.456], [2.231, 6.975, 10.804], [7.486, 5.762, 8.689], [6.693, 7.176, 8.576], [5.198, 10.013, 6.052], [7.926, 0.386, 9.734], [8.448, 8.192, 6.488], [7.598, 5.162, 10.18], [7.917, 7.306, 11.661], [10.499, 6.681, 6.088], [5.989, 3.708, 5.365], [2.6, 3.133, 11.345], [10.277, 7.5, 10.294], [3.377, 1.341, 7.305], [1.601, 9.119, 9.334], [1.363, 6.176, 6.828], [2.198, 0.041, 9.911], [5.959, 2.256, 6.115], [3.27, 10.175, 11.079], [1.162, 3.162, 7.191], [6.44, 9.789, 7.073], [3.508, 5.351, 12.41], [1.272, 7.534, 9.639], [9.937, 8.33, 12.903], [8.837, 1.728, 7.336], [5.156, 6.067, 5.996], [8.263, 9.516, 8.891], [6.666, 4.734, 7.735], [5.213, 7.354, 9.193], [10.338, 4.158, 12.284], [4.788, 8.552, 5.449], [6.343, 2.206, 12.371], [4.698, 6.213, 10.221], [4.737, 2.256, 7.215], [6.351, 0.844, 9.954], [1.644, 3.34, 8.747], [6.424, 5.077, 6.141], [6.508, 0.872, 11.598], [8.111, 0.216, 11.405], [3.462, 3.326, 14.045], [9.274, 2.175, 15.709], [8.926, 6.031, 8.006], [8.643, 1.626, 8.943], [3.774, 10.405, 6.721], [2.812, 3.946, 12.756], [7.728, 5.66, 11.706], [4.245, 7.67, 7.952], [7.83, 5.786, 5.64], [5.227, 8.739, 10.039], [1.404, 4.589, 6.504], [7.023, 4.904, 12.834], [9.586, 7.37, 11.729], [8.938, 6.659, 6.495], [8.978, 0.225, 6.723], [2.62, 6.467, 19.817], [2.813, 1.052, 8.802], [0.122, 3.581, 10.83], [1.422, 2.75, 10.264], [1.094, 1.14, 10.454], [3.661, 6.59, 11.446], [5.688, 10.094, 12.257], [8.029, 9.513, 7.281], [4.875, 6.869, 19.187], [9.478, 1.481, 24.34], [4.23, 9.314, 23.239], [0.732, 7.875, 24.764], [5.979, 1.479, 24.341], [3.755, 7.606, 17.533], [9.478, 6.73, 24.339], [8.12, 6.657, 20.251], [2.48, 8.198, 22.947], [7.728, 9.317, 23.243], [2.48, 6.727, 24.336], [4.4, 9.282, 21.088], [0.726, 5.434, 24.706], [0.729, 4.064, 23.238], [9.305, 4.989, 20.484], [7.724, 5.437, 24.713], [2.712, 8.368, 20.479], [10.468, 6.402, 19.492], [7.73, 2.629, 24.766], [7.48, 1.212, 20.081], [5.98, 2.95, 22.951], [1.658, 7.446, 17.215], [7.73, 7.878, 24.767], [4.228, 7.875, 24.765], [7.728, 4.067, 23.241], [3.091, 9.046, 18.698], [6.818, 6.721, 18.664], [6.246, 10.044, 20.282], [2.143, 3.946, 19.014], [2.479, 2.947, 22.946], [4.227, 2.626, 24.765], [4.218, 4.882, 19.367], [7.724, 0.188, 24.715], [9.467, 0.228, 22.756], [7.926, 3.764, 21.249], [1.77, 10.095, 15.63], [0.732, 2.626, 24.764], [2.475, 0.223, 22.754], [9.111, 2.033, 20.868], [6.57, 7.955, 14.51], [3.931, 3.827, 21.013], [0.067, 3.434, 15.152], [5.289, 0.704, 18.674], [0.537, 4.105, 21.167], [0.192, 4.936, 16.702], [0.73, 9.314, 23.238], [9.478, 8.202, 22.951], [5.974, 0.227, 22.755], [0.726, 0.185, 24.708], [4.229, 4.065, 23.238], [2.476, 5.473, 22.754], [6.707, 8.706, 18.975], [9.165, 3.343, 19.226], [5.979, 6.727, 24.34], [5.973, 5.476, 22.753], [2.042, 2.773, 20.661], [0.794, 8.827, 21.003], [9.78, 7.224, 15.945], [4.23, 0.184, 24.711], [9.001, 4.947, 15.083], [5.98, 8.2, 22.952], [8.367, 5.762, 17.435], [9.467, 5.477, 22.754], [1.412, 5.701, 18.351], [9.466, 8.272, 20.268], [9.479, 2.951, 22.951], [2.479, 1.478, 24.338], [0.248, 8.955, 16.818], [4.229, 5.433, 24.71], [7.952, 9.314, 21.139], [6.187, 4.728, 18.911], [0.494, 1.522, 20.662], [1.522, 2.187, 15.882], [9.541, 3.196, 13.286], [5.101, 5.883, 14.804], [4.429, 4.076, 15.873], [3.442, 5.515, 17.392], [7.716, 0.86, 17.244], [9.316, 9.868, 15.585], [3.311, 0.978, 17.075], [3.053, 1.356, 19.559], [6.361, 3.279, 16.01], [7.082, 2.662, 18.227], [0.803, 0.45, 17.638], [9.366, 5.817, 16.309], [5.486, 7.26, 15.314], [9.534, 5.615, 12.039], [7.33, 3.087, 14.081], [4.222, 8.13, 15.589], [8.06, 9.267, 13.653], [4.02, 1.481, 18.418], [7.567, 0.751, 14.46], [5.937, 7.07, 16.81], [1.794, 0.804, 16.549], [4.462, 2.934, 18.088], [9.712, 8.874, 18.458]]}, "structure_after_r2SCAN": {"cell_angstrom": [10.5, 10.5, 30.0], "elements": "Si O O O O O O Si O Si O O Si O Si Si O O O O O O O Si O Si Si Si O Si O O Si O Si O O O Si Si O O O O O O Si Si O O O O O O Si Si O O O O O Si Si O O O O Si O Si O Si O Hf Hf O Hf Hf Hf O O Hf Hf O O Hf Hf O Hf O O O O O O O Hf O Hf Hf O O O Hf O O O O O O Hf O O Hf O O O Hf O O O Hf O O O Hf O Hf O O O O O O O Hf Hf O Hf Hf O O O O O O O Y O O O O O O Y O P P O Y O Y P O O P O O", "tags": "000101010101000101100110101010011100000101101001111000110010110010111110122221212221221211212122211112212211221111111222222112211121212112212111111111111111111111111111", "positions_angstrom": [[4.192, 7.309, 6.355], [10.113, 2.678, 7.031], [5.676, 0.878, 5.233], [1.097, 4.343, 13.162], [7.445, 2.252, 6.738], [4.172, 7.901, 12.216], [2.158, 2.069, 6.509], [4.52, 9.257, 11.395], [2.629, 6.923, 6.127], [8.186, 0.777, 15.754], [1.363, 6.406, 8.456], [2.232, 7.048, 10.77], [7.486, 5.762, 8.689], [6.693, 7.176, 8.576], [5.198, 10.013, 6.052], [7.894, 0.393, 9.719], [8.448, 8.192, 6.488], [7.595, 5.128, 10.152], [7.845, 7.315, 11.558], [10.499, 6.681, 6.088], [5.989, 3.708, 5.365], [2.525, 3.088, 11.329], [10.25, 7.494, 10.266], [3.377, 1.341, 7.305], [1.537, 9.135, 9.263], [1.363, 6.176, 6.828], [2.146, 0.037, 9.878], [5.959, 2.256, 6.115], [3.201, 10.138, 11.041], [1.162, 3.162, 7.191], [6.44, 9.789, 7.073], [3.398, 5.333, 12.326], [1.242, 7.554, 9.621], [9.815, 8.383, 12.839], [8.837, 1.728, 7.336], [5.156, 6.067, 5.996], [8.263, 9.516, 8.891], [6.666, 4.734, 7.735], [5.213, 7.354, 9.193], [10.249, 4.162, 12.224], [4.788, 8.552, 5.449], [6.22, 2.288, 12.213], [4.687, 6.208, 10.204], [4.737, 2.256, 7.215], [6.314, 0.841, 9.863], [1.644, 3.34, 8.747], [6.424, 5.077, 6.141], [6.427, 0.923, 11.518], [8.039, 0.271, 11.379], [3.387, 3.306, 13.984], [9.021, 2.225, 15.607], [8.926, 6.031, 8.006], [8.643, 1.626, 8.943], [3.774, 10.405, 6.721], [2.716, 3.938, 12.72], [7.66, 5.676, 11.667], [4.245, 7.67, 7.952], [7.83, 5.786, 5.64], [5.205, 8.745, 10.021], [1.404, 4.589, 6.504], [6.863, 4.969, 12.76], [9.508, 7.398, 11.681], [8.938, 6.659, 6.495], [8.978, 0.225, 6.723], [2.334, 6.532, 19.642], [2.813, 1.052, 8.802], [0.053, 3.586, 10.768], [1.358, 2.74, 10.248], [1.026, 1.129, 10.391], [3.638, 6.592, 11.42], [5.614, 10.15, 12.194], [8.029, 9.513, 7.281], [4.581, 6.905, 18.993], [9.161, 1.455, 24.126], [3.913, 9.289, 23.025], [0.414, 7.85, 24.549], [5.662, 1.454, 24.126], [3.483, 7.633, 17.35], [9.161, 6.705, 24.125], [7.817, 6.666, 20.046], [2.163, 8.172, 22.732], [7.411, 9.292, 23.028], [2.162, 6.701, 24.122], [4.096, 9.304, 20.87], [0.409, 5.409, 24.492], [0.412, 4.038, 23.023], [8.983, 4.987, 20.31], [7.407, 5.411, 24.498], [2.4, 8.442, 20.279], [10.186, 6.418, 19.37], [7.413, 2.604, 24.552], [7.229, 1.216, 19.932], [5.662, 2.924, 22.737], [1.377, 7.437, 17.033], [7.413, 7.853, 24.553], [3.911, 7.85, 24.551], [7.41, 4.041, 23.026], [2.769, 9.079, 18.474], [6.522, 6.767, 18.486], [5.959, 10.074, 20.114], [1.869, 3.987, 18.846], [2.162, 2.922, 22.731], [3.91, 2.6, 24.551], [3.924, 4.919, 19.206], [7.407, 0.162, 24.501], [9.15, 0.202, 22.541], [7.609, 3.75, 21.024], [1.55, 10.083, 15.427], [0.414, 2.6, 24.55], [2.158, 0.197, 22.54], [8.878, 2.027, 20.696], [6.336, 8.014, 14.356], [3.65, 3.808, 20.812], [-0.158, 3.454, 15.079], [5.023, 0.759, 18.509], [0.203, 4.047, 20.948], [-0.08, 4.997, 16.547], [0.412, 9.288, 23.024], [9.161, 8.176, 22.737], [5.657, 0.201, 22.541], [0.409, 0.159, 24.493], [3.912, 4.039, 23.024], [2.159, 5.447, 22.539], [6.38, 8.743, 18.776], [8.883, 3.355, 19.015], [5.662, 6.702, 24.125], [5.656, 5.45, 22.539], [1.758, 2.768, 20.476], [0.479, 8.853, 20.812], [9.522, 7.269, 15.709], [3.912, 0.159, 24.496], [8.748, 4.972, 14.913], [5.663, 8.175, 22.737], [8.109, 5.863, 17.243], [9.15, 5.451, 22.54], [1.124, 5.737, 18.226], [9.174, 8.275, 20.087], [9.162, 2.926, 22.737], [2.162, 1.452, 24.124], [0.024, 8.963, 16.663], [3.912, 5.408, 24.495], [7.64, 9.292, 20.933], [5.879, 4.764, 18.678], [0.238, 1.487, 20.447], [1.292, 2.167, 15.651], [9.406, 3.207, 13.182], [4.883, 5.928, 14.612], [4.276, 4.15, 15.802], [3.16, 5.551, 17.227], [7.458, 0.879, 17.124], [9.087, 9.925, 15.465], [3.081, 0.988, 16.865], [2.759, 1.377, 19.341], [6.19, 3.327, 15.896], [6.84, 2.688, 18.135], [0.578, 0.469, 17.433], [9.102, 5.873, 16.115], [5.234, 7.307, 15.134], [9.455, 5.634, 12.003], [7.15, 3.134, 13.999], [3.957, 8.156, 15.381], [7.904, 9.284, 13.602], [3.747, 1.51, 18.224], [7.357, 0.79, 14.334], [5.66, 7.112, 16.626], [1.574, 0.791, 16.338], [4.16, 2.967, 17.898], [9.461, 8.876, 18.269]]}, "notes_on_the_results": {"known_limit": "The melt's height was fixed by an assumed volume for each oxide, mostly near its crystal's, so the added thickness largely repeats that input, and says little about which volumes suit a glass. Also, the blank's own HfO₂ opens about two Si–O–Si bridges a cell, and leaves about four more oxygens on one Si, so a gain in bridges against the blank needn't mean that a layer makes any. "}, "run_times": ["melt and quench of 2 cells with the learned potential PET-MAD, 64 runs (168 atoms): 2,067 to 4,628 s each on 4 vCPUs (AMD EPYC, Intel Xeon).", "r²SCAN relaxation, 128 runs (168 atoms): 126 to 1,154 s each on 16 vCPUs (AMD EPYC, Intel Xeon).", "HSE06 single point, 4 runs (168 atoms): 426 to 1,003 s each on 16 vCPUs (AMD EPYC, Intel Xeon)."]}